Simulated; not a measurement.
{"material": "amorphous SiO₂/largely crystalline HfO₂ with an oxide layer of Gd", "family": "dipole layers between amorphous silica and largely crystalline hafnia", "design": {"dopant": "Gd", "codopant": null, "share": 50}, "added_cations_1e14_per_cm2": {"Gd": 7.26}, "method": "Learned potentials made this structure. NEP89 quenched the two films, and PET-MAD relaxed them, and then, with every mass set to 25 u, melted the middle of the stack at 5000 K, held it at 3200 K for 4.5 ps, cooled it to 1400 K in 9 ps and then to 100 K, and relaxed it. r²SCAN in VASP at 420 eV (PAW, Γ point, dipole correction) then relaxed it for up to 12 steps, towards 0.12 eV/Å. Atoms tagged 0 stayed where the potentials put them, and those tagged 2 moved as one body. A threshold shift is the vacuum step of a blank, which is the same stack with a layer of HfO₂, less this stack's. The learned potential is poor for open 4f shells, so it melted Y in place of Gd, and only the DFT relaxation tells the two apart. There Gd is trivalent, with its 4f electrons held in the core, so their levels are left out of the gap. Our DFT code has no PAW file of Eu, Gd or Yb with 4f in the core, so VASP calculated these cells. The undoped ones are our DFT code's.", "check_against_measurements": "This method missed its check: for six elements, differences between mean shifts were 0.32 V off, where 0.25 was allowed and predicting no change gives 0.44. That supports a large change's direction, and not its size. The other quantities are unchecked. Measured with Gd alone, in other stacks: about −0.35 V from a cap of unknown dose, though +0.11 V without the gate's silicon overlayer (Caraveo-Frescas et al., Applied Physics Letters, 2012).", "limits": "There is no silicon channel, gate metal or fixed charge, and the layer was put at the interface by hand. The potentials have no explicit long-range electrostatics. PET-MAD's energies favour large dipoles more than r²SCAN's do, so it probably exaggerates differences between layers. The slab's free faces can set its gap. The melt's height is fixed by an assumed volume for each oxide, which the added thickness mostly repeats.", "note": "This is one small glass. Its step scatters from glass to glass by 0.6 to 1.2 V, depending on the layer, so only the mean of many is a prediction. A state's shares are of its weight inside VASP's PAW spheres, and another division would give other shares.", "zero_of_the_shifts": "The blank only adds HfO₂ to HfO₂, which should shift nothing, yet its vacuum step lies 0.26 ± 0.05 V from that of the stack with no layer, for an unknown cause. So the zero of these shifts is unsure by about that much, and those from the blank were mostly more negative than the measured ones.", "threshold_shift_of_all_cells_V": {"mean": -0.396, "standard_error": 0.07, "cells": 127, "mean_from_the_stack_with_no_layer": -0.132}, "r2SCAN": {"vacuum_step_hafnia_less_silica_eV": -0.636, "slab_gap_eV": 4.179, "highest_filled_state_shares": {"O": 0.88, "Si": 0.0, "Hf": 0.02, "Gd": 0.1}, "lowest_empty_state_shares": {"O": 0.54, "Si": 0.36, "Hf": 0.03, "Gd": 0.07}, "threshold_shift_V": -0.971, "largest_force_left_eV_per_angstrom": 0.102, "dopants": {"Gd": {"effective_coordination_number": 5.95, "oxygen_bond_angstrom": 2.316, "share_of_its_oxygens_on_Si": 0.3, "share_of_its_oxygens_on_Hf": 0.73}}, "Si_O_Si_bridges": 40, "oxygens_on_one_Si": 15, "O_O_bonds": 0}, "structure_from_the_learned_potentials": {"cell_angstrom": [10.5, 10.5, 29.0], "elements": "O O O Si O Si O Si O O O Si Si O Si O Si O O Si O O O Si Si O O O Si Si O Si O Si O Si O Si O Si O O Si O Si O O O O Si O O O O O O O O O O Si O Si O Si O O O O O Si O Hf Hf O Hf O O O O O O Hf O Hf Hf O Hf O Hf O O O O O Hf Hf Hf O O Hf O Hf O O O O Hf Hf O O O Hf O O O Hf O O Hf O O O Hf O O O O O O Hf O Hf O O O Hf O O Hf O O Hf O O O O Gd Gd O Gd O O O Gd O Gd Gd O Gd O Gd O O", "tags": "11101001101000111110100100000011100101010110010010110101001111001000111022211212212212111122111211121212112121212212112221222121211121221212122111111111111111111111", "positions_angstrom": [[2.622, 5.973, 9.975], [2.282, 2.504, 9.998], [4.43, 0.686, 9.764], [3.048, 6.274, 8.39], [6.088, 8.469, 9.979], [3.704, 4.766, 5.925], [3.866, 1.414, 7.436], [4.761, 5.362, 15.514], [0.81, 9.144, 12.191], [5.513, 8.206, 5.31], [7.811, 5.638, 11.932], [8.765, 9.824, 6.243], [5.03, 0.634, 8.252], [2.208, 0.648, 5.487], [3.018, 1.074, 10.522], [5.265, 2.118, 13.982], [5.666, 7.269, 8.956], [9.068, 7.996, 11.655], [8.337, 1.566, 9.831], [8.962, 6.721, 6.434], [5.259, 9.924, 12.104], [8.94, 5.704, 7.714], [10.147, 10.12, 5.399], [2.864, 6.702, 11.386], [7.987, 1.631, 8.23], [7.657, 6.452, 5.464], [0.04, 3.918, 8.871], [5.44, 9.821, 7.361], [5.764, 9.775, 5.754], [8.961, 4.293, 8.511], [3.546, 4.261, 15.587], [8.081, 7.086, 12.593], [0.303, 1.382, 8.767], [3.611, 1.467, 5.835], [2.461, 5.691, 5.322], [8.285, 2.529, 16.499], [8.666, 0.412, 7.433], [8.92, 1.726, 11.331], [1.766, 6.825, 7.569], [0.779, 10.35, 8.97], [6.324, 6.992, 7.508], [8.014, 4.351, 9.791], [5.571, 8.486, 11.551], [6.371, 1.542, 8.303], [6.106, 6.777, 5.902], [9.301, 0.212, 11.88], [8.414, 3.063, 7.581], [5.112, 5.533, 5.499], [2.056, 10.37, 9.946], [1.471, 6.856, 5.96], [7.021, 0.776, 20.109], [10.18, 9.415, 9.725], [4.819, 0.511, 5.159], [6.637, 7.812, 12.567], [8.879, 8.308, 6.839], [2.922, 9.703, 14.215], [3.632, 4.993, 7.546], [3.628, 3.132, 5.513], [5.945, 5.942, 9.858], [10.405, 2.464, 11.155], [9.962, 9.312, 11.33], [8.849, 6.935, 14.021], [1.202, 9.896, 5.905], [1.726, 8.403, 5.426], [6.876, 4.957, 10.759], [1.096, 9.805, 7.51], [4.09, 7.516, 8.589], [7.354, 10.024, 5.426], [8.068, 2.443, 12.469], [4.186, 7.542, 11.548], [0.679, 2.65, 9.708], [10.402, 6.494, 5.692], [4.154, 9.394, 23.407], [9.411, 9.389, 23.419], [5.301, 0.64, 23.841], [2.827, 9.572, 19.624], [1.659, 9.388, 17.91], [0.374, 2.388, 22.023], [9.781, 7.411, 19.476], [5.626, 5.892, 22.022], [5.297, 4.143, 23.837], [4.63, 6.065, 18.811], [4.15, 5.89, 23.407], [8.157, 2.389, 21.836], [3.016, 2.358, 19.689], [1.492, 0.64, 22.305], [4.446, 2.684, 17.977], [3.119, 2.438, 16.284], [5.708, 5.144, 14.194], [8.463, 6.005, 19.832], [0.377, 9.39, 22.024], [8.152, 5.892, 21.836], [10.297, 9.736, 14.749], [9.48, 4.152, 19.579], [4.142, 4.024, 20.066], [1.487, 7.639, 22.301], [5.63, 4.27, 18.651], [0.427, 4.197, 18.225], [7.08, 7.568, 20.093], [2.861, 0.645, 23.78], [0.456, 7.605, 17.708], [0.054, 7.635, 23.835], [2.917, 5.756, 19.75], [5.296, 7.641, 23.838], [1.643, 5.827, 18.172], [6.0, 9.774, 14.927], [8.115, 0.641, 23.798], [7.937, 5.586, 16.24], [4.151, 2.39, 23.409], [6.947, 4.057, 20.198], [2.9, 5.887, 21.818], [1.693, 0.689, 20.187], [1.488, 4.138, 22.302], [2.906, 9.401, 21.82], [4.144, 0.676, 19.686], [5.632, 9.393, 22.028], [8.286, 2.307, 19.72], [7.842, 3.598, 15.327], [2.857, 4.142, 23.776], [9.409, 2.386, 23.419], [0.372, 5.888, 22.019], [9.767, 2.958, 17.042], [8.111, 7.641, 23.793], [6.742, 4.141, 22.318], [0.054, 4.137, 23.837], [9.517, 0.946, 19.012], [2.904, 2.388, 21.819], [7.258, 2.61, 17.839], [2.858, 7.642, 23.77], [7.018, 9.518, 17.816], [6.531, 3.438, 13.41], [5.948, 3.932, 11.548], [9.406, 5.887, 23.418], [4.372, 6.894, 15.926], [8.111, 4.14, 23.792], [8.161, 9.398, 21.837], [4.698, 0.191, 13.85], [0.058, 0.638, 23.84], [2.131, 7.66, 20.126], [6.746, 0.642, 22.322], [1.606, 4.094, 20.106], [5.631, 2.391, 22.029], [6.741, 7.642, 22.319], [5.854, 4.878, 16.656], [9.785, 5.766, 17.098], [1.82, 2.614, 17.921], [7.371, 5.664, 18.213], [5.945, 7.569, 17.908], [5.522, 0.573, 18.016], [1.874, 6.507, 12.549], [0.113, 0.589, 16.985], [1.363, 7.574, 15.91], [8.475, 1.006, 16.064], [1.518, 1.596, 15.404], [0.498, 7.76, 13.95], [4.288, 9.026, 18.217], [1.245, 0.466, 13.507], [8.474, 9.445, 19.452], [9.593, 9.043, 17.357], [3.235, 8.781, 16.176], [4.064, 0.68, 16.238], [8.033, 9.358, 15.629], [7.264, 7.35, 16.134], [3.004, 1.077, 12.131]]}, "structure_after_r2SCAN": {"cell_angstrom": [10.5, 10.5, 29.0], "elements": "O O O Si O Si O Si O O O Si Si O Si O Si O O Si O O O Si Si O O O Si Si O Si O Si O Si O Si O Si O O Si O Si O O O O Si O O O O O O O O O O Si O Si O Si O O O O O Si O Hf Hf O Hf O O O O O O Hf O Hf Hf O Hf O Hf O O O O O Hf Hf Hf O O Hf O Hf O O O O Hf Hf O O O Hf O O O Hf O O Hf O O O Hf O O O O O O Hf O Hf O O O Hf O O Hf O O Hf O O O O Gd Gd O Gd O O O Gd O Gd Gd O Gd O Gd O O", "tags": "11101001101000111110100100000011100101010110010010110101001111001000111022211212212212111122111211121212112121212212112221222121211121221212122111111111111111111111", "positions_angstrom": [[2.639, 5.94, 9.958], [2.272, 2.518, 9.946], [4.394, 0.64, 9.737], [3.048, 6.274, 8.39], [6.138, 8.353, 10.016], [3.704, 4.766, 5.925], [3.866, 1.414, 7.436], [4.584, 5.333, 15.072], [0.721, 8.908, 11.959], [5.513, 8.206, 5.31], [7.524, 5.525, 11.866], [8.765, 9.824, 6.243], [5.03, 0.634, 8.252], [2.208, 0.648, 5.487], [3.006, 1.101, 10.477], [5.152, 2.106, 13.89], [5.652, 7.223, 8.95], [8.942, 7.818, 11.466], [8.342, 1.54, 9.804], [8.962, 6.721, 6.434], [5.232, 9.895, 12.049], [8.94, 5.704, 7.714], [10.147, 10.12, 5.399], [2.917, 6.588, 11.402], [7.987, 1.631, 8.23], [7.657, 6.452, 5.464], [0.04, 3.918, 8.871], [5.44, 9.821, 7.361], [5.764, 9.775, 5.754], [8.961, 4.293, 8.511], [3.308, 4.31, 15.162], [7.992, 6.935, 12.479], [0.278, 1.39, 8.72], [3.611, 1.467, 5.835], [2.461, 5.691, 5.322], [8.15, 2.52, 16.079], [8.666, 0.412, 7.433], [8.896, 1.621, 11.305], [1.766, 6.825, 7.569], [0.729, 10.353, 8.949], [6.324, 6.992, 7.508], [8.014, 4.349, 9.771], [5.571, 8.439, 11.573], [6.371, 1.542, 8.303], [6.106, 6.777, 5.902], [9.261, 0.066, 11.772], [8.414, 3.063, 7.581], [5.112, 5.533, 5.499], [1.962, 10.416, 9.99], [1.471, 6.856, 5.96], [6.88, 0.737, 19.674], [10.099, 9.371, 9.584], [4.819, 0.511, 5.159], [6.664, 7.851, 12.632], [8.879, 8.308, 6.839], [2.734, 9.615, 13.848], [3.632, 4.993, 7.546], [3.628, 3.132, 5.513], [5.816, 5.816, 9.744], [10.413, 2.329, 11.149], [9.852, 9.136, 11.167], [8.824, 6.644, 13.841], [1.202, 9.896, 5.905], [1.726, 8.403, 5.426], [6.73, 4.812, 10.617], [1.096, 9.805, 7.51], [4.09, 7.516, 8.589], [7.354, 10.024, 5.426], [8.006, 2.321, 12.407], [4.225, 7.452, 11.565], [0.663, 2.633, 9.691], [10.402, 6.494, 5.692], [4.006, 9.341, 22.93], [9.262, 9.336, 22.942], [5.152, 0.588, 23.364], [2.736, 9.569, 19.195], [1.544, 9.416, 17.541], [0.226, 2.336, 21.546], [9.64, 7.349, 19.155], [5.478, 5.84, 21.545], [5.148, 4.09, 23.359], [4.46, 5.995, 18.332], [4.002, 5.837, 22.93], [8.008, 2.336, 21.359], [2.872, 2.318, 19.218], [1.344, 0.588, 21.828], [4.266, 2.685, 17.465], [2.886, 2.497, 15.842], [5.44, 5.075, 13.702], [8.308, 5.938, 19.372], [0.229, 9.338, 21.547], [8.004, 5.839, 21.358], [10.206, 9.656, 14.489], [9.314, 4.096, 19.177], [3.995, 3.967, 19.588], [1.338, 7.586, 21.824], [5.472, 4.22, 18.155], [0.26, 4.157, 17.832], [6.92, 7.491, 19.646], [2.712, 0.592, 23.303], [0.418, 7.604, 17.525], [-0.094, 7.582, 23.357], [2.784, 5.68, 19.294], [5.148, 7.588, 23.361], [1.51, 5.733, 17.758], [5.661, 9.781, 14.928], [7.966, 0.588, 23.321], [7.894, 5.562, 15.844], [4.003, 2.337, 22.932], [6.772, 4.008, 19.732], [2.751, 5.834, 21.341], [1.575, 0.656, 19.734], [1.34, 4.086, 21.825], [2.757, 9.349, 21.342], [4.017, 0.678, 19.163], [5.484, 9.341, 21.55], [8.097, 2.28, 19.275], [7.706, 3.619, 14.929], [2.709, 4.089, 23.298], [9.26, 2.333, 22.942], [0.223, 5.835, 21.542], [9.613, 2.986, 16.606], [7.963, 7.588, 23.315], [6.594, 4.088, 21.841], [-0.095, 4.085, 23.36], [9.357, 0.964, 18.562], [2.756, 2.336, 21.341], [7.096, 2.585, 17.388], [2.709, 7.59, 23.293], [6.931, 9.482, 17.393], [6.384, 3.37, 13.184], [5.859, 3.66, 11.265], [9.258, 5.834, 22.941], [4.266, 6.868, 15.479], [7.962, 4.087, 23.315], [8.012, 9.346, 21.36], [4.459, 0.221, 13.696], [-0.09, 0.585, 23.362], [1.932, 7.619, 19.57], [6.598, 0.589, 21.845], [1.462, 4.034, 19.668], [5.482, 2.338, 21.551], [6.593, 7.589, 21.842], [5.699, 4.826, 16.176], [9.649, 5.764, 16.817], [1.639, 2.581, 17.486], [7.21, 5.582, 17.766], [5.818, 7.514, 17.484], [5.368, 0.535, 17.395], [1.93, 6.324, 12.548], [0.016, 0.531, 16.578], [1.279, 7.482, 15.716], [8.317, 1.007, 15.618], [1.304, 1.669, 14.946], [0.435, 7.588, 13.78], [4.178, 9.007, 17.822], [1.042, 0.407, 13.156], [8.357, 9.42, 19.046], [9.505, 8.957, 17.018], [3.113, 8.713, 15.81], [3.7, 0.686, 15.798], [7.867, 9.321, 15.293], [7.134, 7.279, 15.708], [3.05, 1.13, 12.075]]}, "run_times": ["melt and quench of 2 cells with the learned potential PET-MAD, 64 runs (164 atoms): 2,354 to 4,982 s each on 4 vCPUs (AMD EPYC, Intel Xeon).", "r²SCAN relaxation in VASP, 128 runs (164 atoms): 1,077 to 14,718 s each on 16 vCPUs (AMD EPYC, Intel Xeon).", "HSE06 single point in VASP, 4 runs (164 atoms): 1,086 to 1,858 s each on 16 vCPUs (AMD EPYC)."]}